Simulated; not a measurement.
{"formula": "TaPd6Ga", "space_group": "P4/mmm", "property": "Bader charges", "method": {"name": "r²SCAN, with Bader's analysis of the density", "program": "our DFT code", "known_error": "In our tests on over 100 crystals, our DFT code's and VASP's mean charges of an element differed by 0.01 e in the median, and by about 0.3 e at most, in perchlorates, where our DFT code's match a calculation with all the electrons."}, "notes": ["Sites are numbered by element in the order of the structure's list, and are given only where an element's atoms differ by 0.05 e or more.", "A Bader charge is not an oxidation state: in a salt it's usually smaller, and in an alloy it also counts how the atoms share the space.", "Our own script averages the atoms' charges, and gives any maximum of the density on a bond between two like atoms of a non-metal or metalloid to those atoms.", "Electrons between the atoms, as in an electride, count as an atom's unless the density has a maximum there.", "The values leave out spin–orbit coupling."], "structure": {"cell": {"a": 3.911, "c": 7.811}, "sites": [["Ta", "1a", 0, 0, 0], ["Pd", "1c", 0.5, 0.5, 0], ["Pd", "1d", 0.5, 0.5, 0.5], ["Pd", "4i", 0, 0.5, 0.2462], ["Ga", "1b", 0, 0, 0.5]], "relaxed_in": "r²SCAN", "starting_structure": "a calculated one from the Alexandria database"}, "values": {"mean_charges_e": {"Ta": 1.65, "Pd": -0.38, "Ga": 0.62}, "charges_of_unlike_sites_e": {"Pd1": -0.48, "Pd2": -0.28, "Pd3": -0.38}, "mean_basin_volumes_Å3": {"Ta": 12.6, "Pd": 15.7, "Ga": 12.6}}, "ground_state": {"method": "r²SCAN", "program": "our DFT code", "energy_above_hull_meV_per_atom": 0, "magnetic_order": "none"}, "run_times": {"this_property": ["Our DFT code, r²SCAN single point with Bader charges (8 atoms, 810 k-points): 24 s on 4 vCPUs (AMD EPYC)."]}}